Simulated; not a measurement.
{"material": "amorphous SiO₂/largely crystalline HfO₂ with an oxide layer of Cs", "family": "dipole layers between amorphous silica and largely crystalline hafnia", "design": {"dopant": "Cs", "codopant": null, "share": 50}, "added_cations_1e14_per_cm2": {"Cs": 7.26}, "method": "Learned potentials made this structure. NEP89 quenched the two films, and PET-MAD relaxed them, and then, with every mass set to 25 u, melted the middle of the stack at 5000 K, held it at 3200 K for 4.5 ps, cooled it to 1400 K in 9 ps and then to 100 K, and relaxed it. r²SCAN at 500 eV (PAW, Γ point, dipole correction) then relaxed it for up to 12 steps, towards 0.12 eV/Å. Atoms tagged 0 stayed where the potentials put them, and those tagged 2 moved as one body. The undoped stacks' and crystalline oxides' values were calculated beforehand in the DFT code, with the same PAW files. A threshold shift is the vacuum step of a blank, which is the same stack with a layer of HfO₂, less this stack's.", "check_against_measurements": "This method missed its check: for six elements, differences between mean shifts were 0.32 V off, where 0.25 was allowed and predicting no change gives 0.44. That supports a large change's direction, and not its size. The other quantities are unchecked. No measured shift was compared for Cs.", "limits": "There is no silicon channel, gate metal or fixed charge, and the layer was put at the interface by hand. The potentials have no explicit long-range electrostatics. PET-MAD's energies favour large dipoles more than r²SCAN's do, so it probably exaggerates differences between layers. The slab's free faces can set its gap. The melt's height is fixed by an assumed volume for each oxide, which the added thickness mostly repeats.", "note": "This is one small glass. Its step scatters from glass to glass by 0.6 to 1.2 V, depending on the layer, so only the mean of many is a prediction. A state's shares are as the DFT code divides it among the atoms, and another division would give other shares.", "zero_of_the_shifts": "The blank only adds HfO₂ to HfO₂, which should shift nothing, yet its vacuum step lies 0.26 ± 0.05 V from that of the stack with no layer, for an unknown cause. So the zero of these shifts is unsure by about that much, and those from the blank were mostly more negative than the measured ones.", "threshold_shift_of_all_cells_V": {"mean": -2.41, "standard_error": 0.131, "cells": 118, "mean_from_the_stack_with_no_layer": -2.133}, "r2SCAN": {"vacuum_step_hafnia_less_silica_eV": 0.945, "slab_gap_eV": 3.188, "highest_filled_state_shares": {"Si": 0.0, "O": 0.95, "Hf": 0.05, "Cs": 0.0}, "lowest_empty_state_shares": {"Si": 0.29, "O": 0.66, "Hf": 0.0, "Cs": 0.05}, "threshold_shift_V": -2.74, "largest_force_left_eV_per_angstrom": 0.054, "dopants": {"Cs": {"effective_coordination_number": 5.57, "oxygen_bond_angstrom": 3.052, "share_of_its_oxygens_on_Si": 0.64, "share_of_its_oxygens_on_Hf": 0.36}}, "Si_O_Si_bridges": 46, "oxygens_on_one_Si": 4, "O_O_bonds": 0}, "structure_from_the_learned_potentials": {"cell_angstrom": [10.5, 10.5, 30.0], "elements": "Si O O Si O O Si O O O O O O O O O O O Si Si O Si O O O O Si Si O O Si O O Si Si O Si O Si Si O O O O Si Si O O O O O O O Si Si O O O Si Si Si O O Si O O O Si O O O Si O O O O Hf O O O O Hf O O O O Hf O O O O O O Hf O Hf O O Hf O O O O Hf Hf Hf Hf Hf O Hf Hf Hf Hf O Hf Hf Hf O Hf O O O O Hf O Hf O O O O O O O O O O Hf O O Hf O Hf O O Cs O Cs O Cs Cs Cs O Cs Cs O Cs", "tags": "001001101000110110010000100110111011001001111000011011011100100101110101111211211112112222121222212212221121211121221122111221112212122211222112111111111111", "positions_angstrom": [[9.808, 4.388, 5.821], [6.827, 3.411, 7.615], [9.693, 7.154, 11.77], [0.954, 9.727, 6.268], [6.502, 7.398, 5.272], [5.084, 6.905, 9.611], [2.952, 4.5, 9.013], [2.878, 5.903, 8.177], [8.548, 7.953, 9.517], [0.759, 0.532, 5.282], [5.803, 4.938, 5.824], [9.678, 7.114, 7.276], [4.876, 6.087, 11.992], [3.918, 1.486, 11.435], [9.866, 4.404, 7.435], [2.967, 8.313, 9.001], [9.302, 1.43, 11.832], [4.779, 7.23, 7.109], [6.358, 0.833, 6.256], [8.169, 0.352, 12.426], [8.28, 4.0, 5.426], [10.03, 7.358, 5.713], [0.396, 3.266, 5.328], [7.738, 0.859, 7.155], [6.189, 4.62, 9.896], [0.888, 8.255, 5.587], [6.811, 3.658, 6.018], [9.505, 8.404, 10.766], [2.726, 9.771, 11.096], [4.859, 0.7, 6.972], [10.32, 4.23, 8.967], [2.456, 7.16, 11.332], [5.676, 3.142, 12.547], [3.263, 0.778, 7.407], [5.816, 3.427, 8.913], [3.194, 4.736, 10.596], [3.914, 7.117, 8.452], [10.159, 9.804, 7.29], [5.558, 1.978, 11.528], [6.037, 6.415, 6.467], [4.265, 3.652, 8.433], [9.279, 4.654, 12.46], [5.917, 2.131, 9.88], [1.438, 3.941, 8.912], [3.237, 5.79, 11.872], [0.844, 1.93, 6.133], [7.196, 6.24, 7.626], [6.655, 10.052, 5.275], [10.175, 5.834, 5.146], [1.183, 1.347, 10.653], [9.652, 5.437, 9.841], [2.39, 1.992, 6.696], [0.523, 8.736, 10.236], [2.746, 0.8, 10.558], [7.415, 8.677, 5.669], [8.624, 9.483, 11.581], [9.74, 2.949, 9.755], [3.209, 0.873, 9.008], [9.21, 0.554, 7.802], [8.287, 7.394, 8.044], [10.048, 1.531, 10.408], [6.299, 2.237, 5.411], [8.869, 8.301, 5.025], [2.12, 8.428, 10.415], [10.222, 1.77, 7.333], [7.377, 6.294, 11.259], [6.628, 0.727, 11.882], [5.885, 5.95, 10.72], [7.6, 8.695, 7.312], [9.267, 0.474, 9.414], [2.43, 9.941, 6.936], [8.974, 5.716, 11.361], [1.172, 5.886, 19.289], [7.086, 8.144, 18.064], [6.133, 5.425, 21.311], [6.273, 9.032, 24.964], [6.087, 4.228, 19.548], [9.77, 0.101, 21.403], [2.774, 9.035, 24.966], [6.334, 4.28, 17.576], [4.512, 8.144, 19.16], [8.133, 6.711, 20.831], [7.707, 5.638, 19.205], [4.519, 6.63, 22.961], [8.275, 6.199, 15.952], [2.434, 8.443, 17.668], [4.518, 2.632, 24.538], [9.771, 6.593, 24.922], [1.021, 9.354, 23.152], [2.771, 3.78, 24.975], [9.649, 7.88, 20.332], [6.269, 1.339, 24.908], [2.86, 0.466, 21.217], [2.772, 10.469, 23.432], [1.013, 1.384, 22.953], [6.273, 10.47, 23.435], [4.517, 1.379, 22.952], [4.542, 5.712, 19.243], [9.772, 10.474, 23.438], [9.773, 9.037, 24.97], [5.146, 6.761, 16.385], [4.522, 9.352, 23.146], [8.022, 1.383, 22.956], [4.523, 7.886, 24.542], [3.673, 6.869, 17.657], [8.148, 1.197, 20.752], [1.019, 2.632, 24.542], [0.795, 6.898, 20.866], [6.266, 3.78, 24.965], [0.813, 1.34, 20.687], [6.95, 6.27, 17.289], [2.659, 4.494, 19.453], [8.024, 7.886, 24.543], [4.588, 0.18, 19.204], [6.269, 5.22, 23.441], [2.77, 5.221, 23.448], [4.526, 6.914, 20.891], [4.287, 3.173, 19.8], [1.022, 7.888, 24.547], [9.769, 1.341, 24.913], [2.793, 5.088, 17.457], [7.758, 0.145, 19.133], [9.602, 2.348, 20.186], [9.771, 5.223, 23.449], [8.024, 6.632, 22.96], [2.827, 9.524, 19.361], [1.631, 2.906, 19.776], [6.209, 0.123, 21.311], [8.022, 4.106, 23.155], [8.025, 9.355, 23.15], [2.89, 5.475, 21.303], [2.772, 6.593, 24.919], [6.411, 7.95, 20.886], [2.767, 1.338, 24.903], [1.02, 4.107, 23.16], [6.274, 6.59, 24.913], [6.28, 9.346, 19.408], [6.608, 2.566, 20.517], [4.517, 4.103, 23.15], [8.019, 2.634, 24.542], [9.769, 3.783, 24.975], [4.686, 1.45, 20.792], [2.572, 8.085, 20.78], [1.017, 6.634, 22.965], [7.8, 3.325, 14.453], [9.754, 5.532, 21.394], [5.973, 9.696, 9.589], [2.593, 5.289, 13.201], [6.673, 8.072, 14.043], [9.877, 3.96, 17.933], [0.348, 6.787, 14.491], [8.242, 0.215, 13.974], [4.304, 3.947, 15.24], [1.009, 2.987, 13.246], [1.16, 0.074, 19.208], [9.751, 9.248, 17.509]]}, "structure_after_r2SCAN": {"cell_angstrom": [10.5, 10.5, 30.0], "elements": "Si O O Si O O Si O O O O O O O O O O O Si Si O Si O O O O Si Si O O Si O O Si Si O Si O Si Si O O O O Si Si O O O O O O O Si Si O O O Si Si Si O O Si O O O Si O O O Si O O O O Hf O O O O Hf O O O O Hf O O O O O O Hf O Hf O O Hf O O O O Hf Hf Hf Hf Hf O Hf Hf Hf Hf O Hf Hf Hf O Hf O O O O Hf O Hf O O O O O O O O O O Hf O O Hf O Hf O O Cs O Cs O Cs Cs Cs O Cs Cs O Cs", "tags": "001001101000110110010000100110111011001001111000011011011100100101110101111211211112112222121222212212221121211121221122111221112212122211222112111111111111", "positions_angstrom": [[9.808, 4.388, 5.821], [6.827, 3.411, 7.615], [9.685, 7.123, 11.774], [0.954, 9.727, 6.268], [6.502, 7.398, 5.272], [5.078, 6.883, 9.605], [2.95, 4.498, 9.008], [2.878, 5.903, 8.177], [8.554, 7.951, 9.511], [0.759, 0.532, 5.282], [5.803, 4.938, 5.824], [9.678, 7.114, 7.276], [4.85, 6.06, 11.981], [3.958, 1.441, 11.423], [9.866, 4.404, 7.435], [2.965, 8.315, 8.988], [9.326, 1.418, 11.823], [4.779, 7.23, 7.109], [6.358, 0.833, 6.256], [8.2, 0.351, 12.423], [8.28, 4.0, 5.426], [10.03, 7.358, 5.713], [0.396, 3.266, 5.328], [7.738, 0.859, 7.155], [6.2, 4.614, 9.874], [0.888, 8.255, 5.587], [6.811, 3.658, 6.018], [9.507, 8.377, 10.782], [2.726, 9.754, 11.087], [4.859, 0.7, 6.972], [10.326, 4.229, 8.97], [2.471, 7.138, 11.302], [5.682, 3.187, 12.447], [3.263, 0.778, 7.407], [5.814, 3.416, 8.912], [3.185, 4.715, 10.583], [3.914, 7.117, 8.452], [10.159, 9.804, 7.29], [5.58, 1.972, 11.499], [6.037, 6.415, 6.467], [4.265, 3.652, 8.433], [9.249, 4.584, 12.406], [5.923, 2.1, 9.842], [1.44, 3.937, 8.872], [3.214, 5.756, 11.869], [0.844, 1.93, 6.133], [7.196, 6.24, 7.626], [6.655, 10.052, 5.275], [10.175, 5.834, 5.146], [1.206, 1.346, 10.654], [9.649, 5.438, 9.829], [2.39, 1.992, 6.696], [0.521, 8.708, 10.239], [2.76, 0.787, 10.562], [7.415, 8.677, 5.669], [8.626, 9.48, 11.56], [9.763, 2.941, 9.746], [3.209, 0.865, 9.003], [9.21, 0.554, 7.802], [8.287, 7.394, 8.044], [10.073, 1.529, 10.408], [6.299, 2.237, 5.411], [8.869, 8.301, 5.025], [2.12, 8.411, 10.409], [10.222, 1.77, 7.333], [7.369, 6.283, 11.239], [6.657, 0.736, 11.876], [5.875, 5.921, 10.728], [7.6, 8.695, 7.312], [9.283, 0.479, 9.407], [2.43, 9.941, 6.936], [8.958, 5.694, 11.361], [0.933, 6.1, 18.882], [6.756, 8.332, 17.626], [5.846, 5.599, 20.93], [5.984, 9.203, 24.578], [5.8, 4.387, 19.215], [9.484, 0.26, 21.006], [2.486, 9.206, 24.58], [6.093, 4.405, 17.237], [4.208, 8.313, 18.784], [7.862, 6.901, 20.469], [7.42, 5.826, 18.846], [4.231, 6.8, 22.576], [8.008, 6.316, 15.635], [2.175, 8.612, 17.233], [4.229, 2.802, 24.152], [9.482, 6.764, 24.537], [0.733, 9.525, 22.767], [2.483, 3.951, 24.589], [9.37, 8.055, 19.933], [5.98, 1.509, 24.523], [2.572, 0.618, 20.81], [2.483, 10.64, 23.046], [0.725, 1.554, 22.567], [5.985, 10.64, 23.05], [4.229, 1.55, 22.566], [4.256, 5.878, 18.867], [9.484, 10.644, 23.053], [9.484, 9.208, 24.584], [4.857, 6.867, 16.036], [4.234, 9.523, 22.761], [7.733, 1.553, 22.57], [4.234, 8.056, 24.156], [3.382, 7.01, 17.289], [7.857, 1.347, 20.374], [0.73, 2.802, 24.157], [0.513, 7.073, 20.483], [5.978, 3.951, 24.58], [0.521, 1.489, 20.302], [6.674, 6.415, 16.959], [2.38, 4.656, 19.092], [7.736, 8.056, 24.157], [4.295, 0.366, 18.783], [5.981, 5.391, 23.056], [2.481, 5.392, 23.062], [4.242, 7.091, 20.519], [4.007, 3.334, 19.419], [0.733, 8.058, 24.162], [9.481, 1.512, 24.527], [2.51, 5.215, 17.064], [7.445, 0.321, 18.733], [9.306, 2.481, 19.771], [9.483, 5.394, 23.063], [7.736, 6.802, 22.575], [2.54, 9.697, 18.962], [1.324, 3.098, 19.429], [5.907, 0.276, 20.908], [7.734, 4.276, 22.77], [7.737, 9.525, 22.764], [2.599, 5.648, 20.914], [2.483, 6.763, 24.533], [6.134, 8.121, 20.473], [2.479, 1.509, 24.518], [0.732, 4.278, 22.775], [5.986, 6.761, 24.527], [5.972, 9.522, 19.008], [6.316, 2.726, 20.165], [4.228, 4.274, 22.764], [7.731, 2.805, 24.157], [9.48, 3.953, 24.589], [4.396, 1.607, 20.41], [2.274, 8.268, 20.39], [0.729, 6.805, 22.579], [7.658, 3.39, 14.473], [9.476, 5.709, 20.992], [5.988, 9.671, 9.633], [2.531, 5.252, 13.17], [6.413, 8.25, 13.935], [9.61, 4.191, 17.689], [0.315, 6.754, 14.691], [8.288, 0.205, 13.966], [4.144, 3.772, 15.231], [0.899, 2.974, 13.408], [0.887, 0.268, 18.779], [9.411, 9.511, 17.093]]}, "run_times": ["melt and quench of 2 cells with the learned potential PET-MAD, 64 runs (156 atoms): 2,062 to 5,764 s each on 4 vCPUs (AMD EPYC, Intel Xeon).", "r²SCAN relaxation, 125 runs (156 atoms): 145 to 1,074 s each on 16 vCPUs (AMD EPYC, Intel Xeon).", "HSE06 single point, 4 runs (156 atoms): 440 to 993 s each on 16 vCPUs (AMD EPYC, Intel Xeon)."]}